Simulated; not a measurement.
{"material": "amorphous HfO₂", "defect": "Ce in place of Hf", "method": "These results are calculated by density functional theory, in the hybrid HSE06 unless a key names another functional. The film is modelled by 6 periodic cells, with no surface, which were chosen from 12 for a low energy and a wide gap. First the learned potential PET-MAD-S 1.6 quenched them from the melt at about 70 K/ps, with springs to keep hot anions from pairing. r²SCAN then aged each by keeping whichever of over 100 local disturbances lowered it, and r²SCAN+rVV10 relaxed it to zero stress. Plain r²SCAN then relaxed its atoms once more. Each site is a random Hf atom of a cell. The film only relaxes about the defect, and isn't melted or annealed with it, so an impurity that was there during growth may be bonded otherwise. Our plane-wave PAW DFT code relaxed each charge at fixed volume and spin, first in r²SCAN (500 eV) from distorted starts and from the neighbouring charges' structures, and then in HSE06 (450 eV) from the best of those, at Γ. Spin–orbit coupling and zero-point motion are left out. Charged cells have Kumagai and Oba's correction, and vertical levels that of Gake et al., both in our own code, with the film's dielectric constants from perturbation theory in r²SCAN, at Γ in one to three of its cells.", "known_error": "In our tests, mostly on vacancies, H and main-group guests in oxides and nitrides, a site's thermodynamic level in HSE06 moved by 0.05 eV in VASP at the same structures (root mean square), by 0.2 in a cell four times as large, and by 0.2 with 60% more starts, which moved a mean of six sites by 0.1. Most hardly moved, and a few by 1 eV or more. Those starts moved HSE06's vertical levels by 0.4 eV, and formation energies in both HSE06 and r²SCAN by 0.2, apart from two sites in Si₃N₄. Where we compared them, HSE06's gaps of such cells lay from about 1.5 eV under measured ones (SiO₂ and AlN) to about 1 over (Nb₂O₅), so whether a level near an edge is in a real film's gap isn't settled.", "check_against_measurements": "In HSE06, eleven vertical levels in amorphous oxides were 0.9 eV from measured absorption, photoemission and detrapping energies (root mean square), which misses our bar of 0.6, though an absorption also has the attraction that these leave out. The error in a change was 1.2 eV, against 2.1 for predicting none. HSE06's thermodynamic levels in two silicate glasses failed against redox potentials in melts: under 80% of pairs were in order, and changes were worse than predicting none. A melt compensates each charge and these cells don't, and the errors follow the defect's charge, by about 1 eV for each unit.", "definitions": "A level is the Fermi level at which two relaxed charges are equal in energy, whatever barrier lies between them. A vertical level keeps the atoms of its first charge, and has no attraction between electron and hole. Each method's edges are its own highest filled and lowest empty levels of the same cell with nothing added. They can be tail states, and they and the film's own traps can lie on the miscoordinated atoms that a fast quench leaves. U is the level at which a charge gains an electron less that at which it loses one. It is given only at sites where every carrier is on or beside the defect, and the spin on the Ce changes in both steps with no bond between anions made or broken, so its mean needn't be the difference of the mean levels. A carrier counts as spread if under about half of it lies in a sphere of 15 atoms' volume. So small a cell can't hold a shallow, hydrogen-like state. A state with no unpaired electron is spin-restricted. Each method has its own state of each charge, which is the lowest that it found, except that one with a spread carrier has to be 0.7 eV lower to count, and one with a carrier trapped elsewhere 0.5 eV. Charges that weren't tried can be lower, as the film itself can trap further carriers. A bond is any contact within 0.45 Å of the covalent radii's sum that no third atom bridges at over 80°. Formation energies have the Fermi level at the method's own valence edge, and exchange atoms with fcc Ce and hcp Hf. They leave out what the glass itself gained, where undoing the defect shows a gain. If the Ce held all the change, its formal valence would be the charge plus 4. An atom's spin or share is that in its Voronoi cell.", "charges_tried": ["+1", "0", "−1"], "site": "4 of 6", "place_angstrom": [6.21, 9.71, 9.57], "bonds_of_the_Hf_that_was_there_in_r2scan": "O at 1.98, O at 2.07, O at 2.12, O at 2.14, O at 2.15, O at 2.17, O at 2.21 Å", "the_host_cells_atoms_by_number_of_bonds_in_r2scan": {"Hf": {"5": 1, "6": 12, "7": 23}, "O": {"2": 1, "3": 48, "4": 23}}, "structure_before_relaxing_made_from_the_r2scan_host": {"lattice_angstrom": [[10.731, 0.354, -0.204], [0.352, 11.184, -0.263], [-0.196, -0.263, 11.079]], "positions_angstrom": {"Hf1": [8.15, 4.39, 10.36], "Hf2": [6.52, 8.17, 0.96], "Hf3": [5.05, 9.75, 4.28], "Hf4": [5.68, 4.62, 1.51], "Hf5": [9.13, 2.59, 6.93], "Hf6": [9.93, 0.0, 9.22], "Hf7": [9.82, 0.9, 3.98], "Hf8": [9.76, 9.43, 1.29], "Hf9": [4.0, 7.22, 2.78], "Hf10": [4.37, 0.43, 7.4], "Hf11": [1.1, 4.89, 3.71], "Hf12": [2.88, 9.16, 7.96], "Hf13": [6.88, 1.65, 9.15], "Hf14": [8.8, 4.62, 2.67], "Hf15": [0.75, 5.02, 8.54], "Hf16": [2.84, 2.95, 1.49], "Hf17": [4.22, 3.53, 9.6], "Hf18": [8.93, 1.56, 1.19], "Hf19": [5.09, 0.73, 1.25], "Hf20": [7.72, 10.66, 6.11], "Hf21": [0.79, 6.07, 0.69], "Hf22": [3.02, 6.62, 5.92], "Hf23": [1.5, 8.84, 3.81], "Hf24": [3.48, 6.77, 10.52], "Hf25": [1.32, 0.41, 6.57], "Hf26": [8.81, 7.66, 9.38], "Hf27": [3.44, 3.35, 5.3], "Hf28": [8.58, 8.11, 4.08], "Hf29": [6.67, 1.88, 3.67], "Hf30": [6.2, 4.93, 4.94], "Hf31": [9.03, 5.56, 6.01], "Hf32": [1.25, 0.03, 1.23], "Hf33": [10.7, 8.42, 6.75], "Hf34": [1.67, 1.64, 9.66], "Hf35": [5.88, 6.75, 8.15], "O36": [5.63, 9.95, 0.49], "O37": [5.1, 6.67, 1.01], "O38": [7.47, 6.11, 9.5], "O39": [10.81, 1.42, 2.28], "O40": [2.19, 3.48, 8.79], "O41": [7.95, 0.95, 5.09], "O42": [9.07, 11.05, 2.36], "O43": [10.54, 1.93, 5.62], "O44": [8.76, 2.49, 3.21], "O45": [7.03, 6.04, 6.59], "O46": [2.13, 6.72, 3.82], "O47": [0.91, 9.97, 7.49], "O48": [4.83, 2.74, 2.04], "O49": [7.5, 5.55, 1.09], "O50": [7.88, 6.13, 4.14], "O51": [3.53, 10.28, 5.97], "O52": [2.49, 0.38, 8.3], "O53": [5.38, 7.78, 9.98], "O54": [5.5, 0.1, 5.78], "O55": [1.67, 4.58, 1.75], "O56": [1.22, 2.21, 0.44], "O57": [6.34, -0.13, 8.14], "O58": [2.55, 7.16, 1.2], "O59": [5.06, 2.26, 8.2], "O60": [8.18, 8.28, 2.1], "O61": [4.12, 7.58, 7.42], "O62": [6.98, 1.55, 1.65], "O63": [10.22, 4.3, 7.11], "O64": [2.44, 3.2, 3.6], "O65": [2.91, 1.73, 6.24], "O66": [9.73, 9.28, 8.5], "O67": [1.78, 5.71, 10.11], "O68": [10.23, 11.03, 0.0], "O69": [3.05, 0.75, 1.72], "O70": [9.72, 6.76, 7.74], "O71": [7.91, 3.78, 5.74], "O72": [10.1, 5.19, 10.02], "O73": [3.5, 1.85, 10.62], "O74": [8.49, 0.78, 7.7], "O75": [9.36, 9.54, 5.64], "O76": [4.84, 5.41, 3.28], "O77": [4.58, 10.01, 8.48], "O78": [1.73, 8.3, 5.84], "O79": [1.09, 10.66, 4.57], "O80": [3.34, 9.27, 3.18], "O81": [6.86, 3.97, 3.11], "O82": [3.91, 4.5, 0.41], "O83": [5.89, 0.49, 10.49], "O84": [5.64, 8.46, 2.71], "O85": [1.08, 9.51, 1.84], "O86": [5.39, 2.95, 4.89], "O87": [10.1, 4.61, 4.29], "O88": [6.19, 3.38, 10.49], "O89": [7.15, 8.39, 8.21], "O90": [10.33, 7.99, -0.09], "O91": [2.65, 8.36, 9.71], "O92": [4.42, 7.64, 4.81], "O93": [6.98, 9.12, 4.89], "O94": [10.78, 1.75, 8.21], "O95": [1.06, -0.29, 10.27], "O96": [4.49, 5.06, 6.08], "O97": [8.91, 12.51, 9.95], "O98": [8.02, 9.16, -0.31], "O99": [4.52, 5.47, 9.13], "O100": [-0.42, 8.39, 3.39], "O101": [1.52, 6.6, 7.56], "O102": [5.43, 0.21, 3.24], "O103": [2.0, 4.79, 5.6], "O104": [8.94, 3.34, 11.97], "O105": [10.29, 6.02, 2.15], "O106": [8.04, 3.32, 8.59], "O107": [10.03, 7.14, 5.25], "Ce108": [6.21, 9.71, 9.57]}}, "gap_in_hse06_ev": 5.55, "gap_in_r2scan_ev": 4.42, "levels": [{"charges": "+1/0", "above_valence_edge_in_hse06_ev": 1.02, "below_conduction_edge_in_hse06_ev": 4.53, "above_valence_edge_in_r2scan_ev": 0.33, "notes_on_hse06": ["Here a carrier lies mainly on the film's atoms beyond the defect's first neighbours at charge +1, in a trap that the film has anyway or that the defect made."]}, {"charges": "0/−1", "above_valence_edge_in_hse06_ev": 3.31, "below_conduction_edge_in_hse06_ev": 2.24, "above_valence_edge_in_r2scan_ev": 2.89}], "vertical_levels": [{"from_charge": "0", "to_charge": "−1", "above_valence_edge_in_hse06_ev": 4.47, "below_conduction_edge_in_hse06_ev": 1.08}, {"from_charge": "−1", "to_charge": "0", "above_valence_edge_in_hse06_ev": 2.18, "below_conduction_edge_in_hse06_ev": 3.37}], "states_in_hse06": [{"charge": "+1", "unpaired_electrons": 1, "carriers": "some trapped elsewhere in the film", "lowest_of_the_charges_tried_at_fermi_levels": "below 1.02 eV", "formation_energy_in_r2scan_ev": 1.09, "correction_included_in_hse06_ev": 0.08, "bonds_of_the_added_Ce": "O at 2.12, O at 2.17, O at 2.22, O at 2.27, O at 2.29, O at 2.29, O at 2.40 Å", "atoms_with_most_spin": [{"atom": "O92", "spin": 0.67, "from_the_added_atom_angstrom": 5.6, "bonds": "Hf at 2.19, Hf at 2.22, Hf at 2.25 Å"}, {"atom": "O80", "spin": 0.32, "from_the_added_atom_angstrom": 5.9, "bonds": "Hf at 2.01, Hf at 2.13, Hf at 2.15 Å"}], "other_minima": [{"uncorrected_energy_over_this_in_hse06_ev": 0.48, "unpaired_electrons": 1}, {"uncorrected_energy_over_this_in_hse06_ev": 0.77, "unpaired_electrons": 1}], "unpaired_electrons_tried_in_either_method": [1], "starts": {"HSE06": 4, "r²SCAN": 9}, "largest_force_ev_per_angstrom": 0.035, "relaxed_positions_of_atoms_that_moved_over_0.15_angstrom": {"Hf10": [4.38, 0.57, 7.33], "Hf12": [2.98, 9.2, 7.79], "Hf13": [6.69, 1.87, 9.29], "Hf17": [4.04, 3.65, 9.59], "Hf26": [8.92, 7.55, 9.45], "O51": [3.47, 10.41, 5.89], "O57": [6.41, 0.25, 8.05], "O59": [4.94, 2.42, 8.23], "O72": [10.03, 5.36, 10.03], "O74": [8.78, 0.56, 7.52], "O77": [4.78, 9.98, 8.13], "O80": [3.34, 9.17, 3.29], "O83": [5.6, 0.65, 10.47], "O89": [7.29, 8.34, 8.15], "O91": [2.75, 8.43, 9.58], "O92": [4.27, 7.83, 4.78], "O97": [8.68, 12.21, 9.89], "O98": [8.13, 9.03, -0.25], "Ce108": [6.37, 9.82, 9.52]}}, {"charge": "0", "unpaired_electrons": 0, "lowest_of_the_charges_tried_at_fermi_levels": "above 1.02 eV and below 3.31 eV", "formation_energy_in_r2scan_ev": 1.42, "bonds_of_the_added_Ce": "O at 2.11, O at 2.18, O at 2.22, O at 2.27, O at 2.29, O at 2.29, O at 2.40 Å", "unpaired_electrons_tried_in_either_method": [0], "starts": {"HSE06": 1, "r²SCAN": 8}, "largest_force_ev_per_angstrom": 0.024, "relaxed_positions_of_atoms_that_moved_over_0.15_angstrom": {"Hf13": [6.66, 1.86, 9.33], "Hf17": [4.01, 3.66, 9.58], "Hf26": [8.93, 7.56, 9.44], "O36": [5.77, 9.95, 0.61], "O57": [6.39, 0.24, 8.08], "O59": [4.93, 2.41, 8.24], "O72": [10.03, 5.37, 10.02], "O73": [3.38, 2.0, 10.61], "O74": [8.76, 0.56, 7.53], "O77": [4.74, 10.01, 8.21], "O83": [5.58, 0.65, 10.52], "O88": [6.13, 3.51, 10.54], "O97": [8.66, 12.2, 9.9], "O98": [8.13, 9.02, -0.25], "O106": [8.09, 3.24, 8.72], "Ce108": [6.35, 9.82, 9.56]}}, {"charge": "−1", "unpaired_electrons": 1, "carriers": "on or beside the defect", "lowest_of_the_charges_tried_at_fermi_levels": "above 3.31 eV", "formation_energy_in_r2scan_ev": 4.31, "correction_included_in_hse06_ev": 0.09, "bonds_of_the_added_Ce": "O at 2.24, O at 2.30, O at 2.33, O at 2.35, O at 2.36, O at 2.45, O at 2.48, O at 2.97 Å", "atoms_with_most_spin": [{"atom": "Ce108", "spin": 0.98}], "unpaired_electrons_tried_in_either_method": [1], "starts": {"HSE06": 1, "r²SCAN": 8}, "largest_force_ev_per_angstrom": 0.039, "relaxed_positions_of_atoms_that_moved_over_0.15_angstrom": {"Hf5": [9.12, 2.49, 7.06], "Hf10": [4.37, 0.61, 7.36], "Hf13": [6.54, 1.95, 9.41], "Hf17": [3.85, 3.74, 9.55], "Hf19": [5.03, 0.67, 1.42], "Hf25": [1.42, 0.3, 6.44], "Hf26": [8.95, 7.56, 9.42], "O36": [5.83, 9.97, 0.69], "O40": [2.01, 3.48, 8.67], "O57": [6.39, 0.43, 8.03], "O59": [4.84, 2.5, 8.28], "O66": [9.88, 9.19, 8.54], "O72": [10.05, 5.38, 10.01], "O73": [3.27, 2.1, 10.59], "O74": [8.8, 0.49, 7.53], "O77": [4.71, 10.13, 8.24], "O83": [5.44, 0.81, 10.6], "O88": [6.14, 3.61, 10.61], "O89": [7.35, 8.35, 8.11], "O90": [10.53, 8.05, -0.09], "O91": [2.76, 8.46, 9.74], "O94": [10.5, 1.9, 8.56], "O97": [8.5, 12.11, 9.93], "O98": [8.21, 8.96, -0.2], "O106": [8.03, 3.25, 8.76], "Ce108": [6.5, 9.94, 9.58]}}]}